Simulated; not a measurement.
{"formula": "FePt3", "space_group": "I4/mmm", "property": "magnetic ground state among collinear orders", "method": {"name": "r²SCAN", "program": "dft", "known_error": "On metals of V to Ni other than oxides and halides in our tests, it told rightly whether a magnet has a net moment or is an antiferromagnet in 82 of 96, made strong magnets' net moments 14% too large on average, and gave moments to 13 of 22 that have no magnetic order. Its competing phases and elements may have used one too. Put on one zero, their energies agreed within 0.13 meV per atom in nine of ten, but about one magnetic run in fifty ended in another state."}, "notes": ["The moments are spins alone, and a site's is that within a sphere whose radius is about 0.4 of its atom's shortest bond.", "A label such as Pt1 counts that element's sites, in the structure's order.", "The values with spin–orbit coupling rest on a further run, with no atom moved and the spins started along c. All the others leave it out.", "Moments that are too large can reverse the polarisation's sign, as they do in iron.", "r²SCAN puts the magnetic metals Cr, Fe and Co too low in energy beside many of their compounds, so one that has been made can seem unstable, most of all where that element is among its competing phases.", "In our tests r²SCAN made most magnetic metals' net moments too large, a few by over half. A weak moment can be several times too large, and even a large one may not be real."], "caution": "Some of these results are doubtful; see the notes after them.", "values": {"magnetic_order": "ferromagnetic", "kind_of_order_is_decided_in_this_method": true, "net_moment_μB_per_formula_unit": 4.3, "magnetisation_T": 0.85, "site_moments_μB": {"Fe": 3.48, "Pt1": 0.27, "Pt2": 0.35}, "spin_polarisation_at_fermi_level_percent": -25, "with_spin_orbit": {"sizes_of_spin_moments_μB": {"Fe": 3.47, "Pt": 0.28}, "net_spin_moment_μB_per_formula_unit": 4.15}, "without_it_on_the_same_k_points": {"sizes_of_spin_moments_μB": {"Fe": 3.48, "Pt": 0.33}, "net_spin_moment_μB_per_formula_unit": 4.3}, "list_of_orders": [{"order": "parallel spins", "energy_meV_per_magnetic_atom": 0}, {"order": "spins opposed in 1/4 of the Fe–Fe pairs at 3.90 Å and 1/4 at 4.75 Å", "energy_meV_per_magnetic_atom": 60}, {"order": "spins opposed in half of the Fe–Fe pairs at 3.90 Å and half at 4.75 Å", "energy_meV_per_magnetic_atom": 96}, {"order": "spins opposed in none of the Fe–Fe pairs at 3.90 Å and all at 4.75 Å", "energy_meV_per_magnetic_atom": 135}, {"order": "spins opposed in all of the Fe–Fe pairs at 3.90 Å and half at 4.75 Å", "energy_meV_per_magnetic_atom": 176}]}, "measured": ["Measured on FePt3 (Pm-3m): ordered moment 3.3 μB (for Fe, neutron diffraction).", "Measured on FePt3 (Cu3Au type, Pm-3m): ordered moment 3.3 μB (for Fe, atomically ordered, neutron diffraction).", "Measured on FePt3 (disordered fcc, Fm-3m): saturation moment per atom 1 μB (disordered by cold working, low temperature).", "Measured on Fe0.25Pt0.75 (alloy, Fm-3m): saturation moment per atom 0.94 μB (4.2 K, magnetization)."], "structure": {"cell": {"a": 3.895, "c": 7.754}, "sites": [["Fe", "2a", 0, 0, 0], ["Pt", "2b", 0, 0, 0.5], ["Pt", "4d", 0, 0.5, 0.25]], "relaxed_in": "r²SCAN", "starting_structure": "a calculated one from the Alexandria database"}, "ground_state": {"method": "r²SCAN", "program": "dft", "energy_above_hull_meV_per_atom": 47}, "notes_on_the_results": {"notes": ["By their coarse meshes of k-points, the list's energies can be several meV off.", "The polarisation is averaged over about 0.1 eV, and is negative since it favours the minority spin.", "The crystal lies 47 meV per atom above another structure of this formula, a measured one (COD 9013737) in space group Pm-3m.", "This is the lowest state found from seven collinear starts. The list's distances and energies, per Fe, are from rougher runs with fewer k-points, on the structure relaxed from parallel spins. With the two compared states relaxed and with the full k-points, the best other state of short period lies 91 meV per Fe higher. An order that turns over less often, as with two layers up and two down, lies closer to parallel spins, at +60 meV per Fe in the rougher runs, but isn't counted as the best other state. The list leaves out the state without moments, which lies at +1964."]}}